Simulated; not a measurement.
{"formula": "Cr2Pd9Te", "space_group": "P4/mmm", "property": "electric field gradients and quadrupole couplings", "method": {"name": "r²SCAN", "program": "dft", "known_error": "In our tests on 74 crystals, none a known magnet or with a U, 83 quadrupole couplings lay typically 10% from the measured ones, but small ones can be far off, and in four salts with nearly degenerate d orbitals Fe's Mössbauer splittings were mostly 1.6 to 3 times too large."}, "notes": ["Spin–orbit coupling is left out, which can move the gradients at and beside Te. In our tests it moved some heavy elements' by next to nothing, and Bi's in Bi₂Se₃ by over half.", "The gradients are those of the magnetic state, whose order, uneven filling of the orbitals or slight distortion can give a site a gradient or an asymmetry that the structure's symmetry forbids.", "The remaining notes are on the crystal's structure and ground state.", "r²SCAN can give a metal moments that are too large, or that the real one lacks, and can choose the wrong order."], "caution": "Some of these results are doubtful; see the notes after them.", "values": {"sites": null}, "structure": {"cell": {"a": 3.951, "c": 11.837}, "sites": [["Cr", "2g", 0, 0, 0.3402], ["Pd", "1c", 0.5, 0.5, 0], ["Pd", "2e", 0, 0.5, 0.5], ["Pd", "2h", 0.5, 0.5, 0.3383], ["Pd", "4i", 0, 0.5, 0.1766], ["Te", "1a", 0, 0, 0]], "relaxed_in": "r²SCAN", "starting_structure": "a calculated one from the Alexandria database"}, "ground_state": {"method": "r²SCAN", "program": "dft", "energy_above_hull_meV_per_atom": 37, "magnetic_order": "antiferromagnetic"}, "notes_on_the_results": {"notes": ["The gradients are for atoms at rest. Vzz is the tensor's principal value of largest size, in 10²¹ V/m², and η its asymmetry. C_Q is the size of eQVzz/h, for ⁵³Cr, which has spin 3/2 and Q = −150 mb (Stone, IAEA, INDC(NDS)-0833, 2021). A site's number counts its element's sites in the structure's order. None is given as a value, since a gradient at Cr didn't settle.", "The gradient at Cr didn't settle, since its Vzz of about −0.07 changes by 0.06 on a coarser mesh of k-points.", "Vzz at other sites: Pd1 −8.78, Pd2 −4.12, Pd3 −3.77, Pd4 −6.33, Te +4.01.", "At another element's site that isn't called unsure, a coarser mesh of k-points may change the gradient by up to a quarter, or by 0.04 × 10²¹ V/m² where it is small."]}, "run_times": {"this_property": ["r²SCAN single point with electric field gradients, 2 runs (24 atoms, spin-polarised): 98 s (294 k-points) and 1.9 min (512 k-points) on 16 vCPUs (AMD EPYC)."]}}